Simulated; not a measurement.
{"formula": "C10H8ClN3O2Zn", "space_group": "P-1", "property": "Bader charges", "method": {"name": "r²SCAN+rVV10, with Bader's analysis of the density", "program": "our DFT code", "known_error": "In our tests on over 100 crystals, our DFT code's and VASP's mean charges of an element differed by 0.01 e in the median, and by about 0.3 e at most, in perchlorates, where our DFT code's match a calculation with all the electrons."}, "notes": ["Sites are numbered by element in the order of the structure's list, and are given only where an element's atoms differ by 0.05 e or more.", "A Bader charge is not an oxidation state: in a salt it's usually smaller, and in an alloy it also counts how the atoms share the space.", "Our own script averages the atoms' charges, and gives any maximum of the density on a bond between two like atoms of a non-metal or metalloid to those atoms.", "The remaining notes are on the crystal's structure and ground state.", "In a crystal of molecules, the gap in r²SCAN+rVV10 was typically 35 to 45% narrower than by G₀W₀ in our tests."], "structure": {"cell": {"a": 7.616, "b": 7.869, "c": 9.241, "alpha": 93.67, "beta": 107.18, "gamma": 100.36}, "sites": [["Zn", "2i", 0.1665, 0.0962, 0.1826], ["C", "2i", 0.1108, 0.7228, 0.9464], ["C", "2i", 0.1431, 0.295, 0.4815], ["C", "2i", 0.1665, 0.3216, 0.6366], ["C", "2i", 0.227, 0.1959, 0.727], ["C", "2i", 0.24, 0.0331, 0.5043], ["C", "2i", 0.2647, 0.0494, 0.6603], ["C", "2i", 0.2755, 0.885, 0.4238], ["C", "2i", 0.2862, 0.6987, 0.0687], ["C", "2i", 0.3335, 0.7329, 0.4708], ["C", "2i", 0.3387, 0.6426, 0.3394], ["O", "2i", 0.0228, 0.6038, 0.8441], ["O", "2i", 0.0727, 0.8759, 0.9568], ["N", "2i", 0.1791, 0.1544, 0.4161], ["N", "2i", 0.2477, 0.8859, 0.2738], ["N", "2i", 0.2855, 0.7376, 0.224], ["H", "2i", 0.0927, 0.3862, 0.4044], ["H", "2i", 0.135, 0.4365, 0.6861], ["H", "2i", 0.2449, 0.2119, 0.8484], ["H", "2i", 0.3024, 0.5646, 0.0557], ["H", "2i", 0.3132, 0.9487, 0.727], ["H", "2i", 0.3694, 0.6955, 0.5844], ["H", "2i", 0.3738, 0.5187, 0.317], ["H", "2i", 0.4068, 0.7845, 0.0521], ["Cl", "2i", 0.413, 0.2654, 0.1413]], "relaxed_in": "r²SCAN+rVV10", "starting_structure": "a measured one from the Crystallography Open Database"}, "values": {"mean_charges_e": {"Zn": 1.3, "C": 0.39, "O": -1.26, "N": -0.99, "H": 0.12, "Cl": -0.69}, "charges_of_unlike_sites_e": {"C1": 1.75, "C2": 0.52, "C3": -0.03, "C4": -0.04, "C5": 0.53, "C6": -0.01, "C7": 0.48, "C8": 0.33, "C9": -0.01, "C10": 0.42, "N1": -1.34, "N2": -0.8, "N3": -0.84, "H1": 0.12, "H2": 0.11, "H3": 0.11, "H4": 0.12, "H5": 0.1, "H6": 0.13, "H7": 0.15, "H8": 0.1}, "mean_basin_volumes_Å3": {"Zn": 10.9, "C": 9.4, "O": 16.7, "N": 11.6, "H": 6.0, "Cl": 33.7}}, "ground_state": {"method": "r²SCAN+rVV10", "program": "our DFT code", "energy_above_hull_meV_per_atom": 219, "magnetic_order": "none"}, "notes_on_the_results": {"notes": ["The remaining notes are on the crystal's structure and ground state.", "Its volume ends 6% smaller than in the measured structure from which it began. The calculation leaves out thermal and zero-point expansion."]}, "run_times": {"this_property": ["Our DFT code, r²SCAN+rVV10 single point with Bader charges (50 atoms, 80 k-points): 71 s on 16 vCPUs (Intel Xeon)."]}}